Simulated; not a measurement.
{"formula": "Ca2GaSn", "space_group": "P2_1/m", "property": "electric field gradients and quadrupole couplings", "method": {"name": "r²SCAN", "program": "dft", "known_error": "In our tests on 74 crystals, 83 quadrupole couplings of various elements lay typically 10% from the measured ones, and within 25% four times in five, though small ones can be far off."}, "notes": ["The gradients are for atoms at rest. Vzz is the tensor's principal value of largest size. A coupling is the size of eQVzz/h, for the isotope's tabulated quadrupole moment Q (Stone, IAEA, INDC(NDS)-0833, 2021). A site's number counts its element's sites in the structure's order.", "Spin–orbit coupling is left out, which can move the gradients at and beside Sn. In our tests it moved some heavy elements' by next to nothing, and Bi's in Bi₂Se₃ by over half."], "caution": "Some of these results are doubtful; see the notes after them.", "structure": {"cell": {"a": 6.132, "b": 4.336, "c": 8.923, "beta": 107.41}, "sites": [["Ca", "2e", 0.2023, 0.25, 0.4263], ["Ca", "2e", 0.7162, 0.25, 0.9342], ["Ga", "2e", 0.1347, 0.25, 0.789], ["Sn", "2e", 0.64, 0.25, 0.2854]], "relaxed_in": "r²SCAN", "starting_structure": "a calculated one from the Alexandria database"}, "values": {"sites": {"Ca1": {"Vzz_1e21_V_per_m2": 0.68, "asymmetry": 0.25, "isotope": "43Ca", "quadrupole_coupling_size_MHz": 0.667, "highest_NQR_line_MHz": 0.142}, "Ca2": {"Vzz_1e21_V_per_m2": 0.72, "asymmetry": 0.15, "isotope": "43Ca", "quadrupole_coupling_size_MHz": 0.71, "highest_NQR_line_MHz": 0.152}, "Ga": {"Vzz_1e21_V_per_m2": 1.77, "asymmetry": 0.65, "Vzz_axis": "along b", "isotope": "69Ga", "quadrupole_coupling_size_MHz": 7.33, "highest_NQR_line_MHz": 3.91}, "Sn": {"Vzz_1e21_V_per_m2": 4.61, "asymmetry": 0.08}}}, "ground_state": {"method": "r²SCAN", "program": "dft", "energy_above_hull_meV_per_atom": 23, "magnetic_order": "none"}, "notes_on_the_results": {"notes": ["By Löwdin's projections, Ga's p orbital along the axis of Vzz holds 0.73 electrons, and the two across it 0.93 each on average. These counts move charge from anions to cations, so they compare only between sites with like neighbours, and to about 0.03 electron. In our tests such counts followed large changes of a gradient, but not always those of about 10%.", "At Ca1, Ca2 and Sn, a coarser mesh of k-points may change the gradient by up to a quarter, or by 0.04 × 10²¹ V/m² where it is small.", "The remaining notes are on the crystal's structure and ground state.", "Another structure of this formula, one from the Materials Project in space group Amm2, lies 6 meV per atom below the crystal."]}, "run_times": {"this_property": ["r²SCAN single point with electric field gradients, 2 runs (8 atoms): 13 s (864 k-points) and 31 s (1,764 k-points) on 16 vCPUs (AMD EPYC).", "r²SCAN single point (8 atoms, 384 k-points): 14 s on 16 vCPUs (AMD EPYC).", "Together these used 15 vCPU-minutes."]}}